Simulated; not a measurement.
{"formula": "GdAu2Si2", "space_group": "I4/mmm", "property": "optical response and colour of a metal", "method": {"name": "r²SCAN", "program": "dft", "known_error": "In our tests on 21 metals, its reflectance near 633 nm missed the measured one by 4 percentage points in the median, but by 19 to 28 in copper, TiN and AuAl₂, and in an earlier test by 38 in VN."}, "notes": ["The spectrum is that of independent particles, without local fields or spin–orbit coupling. The free electrons' damping isn't calculated, but taken as 0.1 eV. The transitions between bands are smeared by 0.1 eV, and their lifetimes, which would smooth peaks and dips, are left out.", "A reflectance is a flat surface's at normal incidence, and the colour is that of its mirror reflection in daylight. They and ε are means over polarisations. The film is free-standing and has that mean ε, and the sunlight is AM1.5G. The sphere is far smaller than the wavelength, and a value for a range is a mean over photon energy.", "r²SCAN puts the filled d bands of Au too high, so any transitions from them begin too low, in a true metal by some tenths of an eV. These are the figures of the magnetic order that is given, and can change much with that order. The plasma energy and colour can be far off if the moments are false. r²SCAN misplaces the f levels of Gd, so the transitions from or to them are unreliable.", "The lowest plasmon is taken as the first energy at which ε₁ rises through zero with an ε₂ under 2, or under 5 if that zero is sharp. The strongest peak of energy loss can lie far higher. Over 8 eV ε₁ often grazes zero, so the plasmon can be many eV wide, and another zero could have counted. Its energy hasn't been tested against measurement.", "The remaining notes are on the crystal's structure and ground state.", "r²SCAN can choose the wrong magnetic order in a metal."], "structure": {"cell": {"a": 4.263, "c": 10.2}, "sites": [["Gd", "2a", 0, 0, 0], ["Au", "4d", 0, 0.5, 0.25], ["Si", "4e", 0, 0, 0.3872]], "relaxed_in": "r²SCAN", "starting_structure": "a measured one from the Crystallography Open Database"}, "values": {"unscreened_plasma_energy_of_free_electrons_eV": 4.61, "least_unscreened_plasma_energy_over_polarisations_eV": 4.32, "polarisation_of_plasmon_and_onset": "none, as they are those of the mean ε", "lowest_plasmon_eV": 15.34, "interband_onset_eV": null, "reflectance_percent": {"450 nm": 49, "550 nm": 52, "633 nm": 50, "650 nm": 50}, "permittivity_at_633_nm": {"ε1": 4.5, "ε2": 19}, "interband_ε2": {"0.5 eV": 14, "0.75 eV": 30, "1 eV": 30, "1.25 eV": 25, "1.5 eV": 20, "2 eV": 19, "3 eV": 16, "5 eV": 7.5}, "colour_CIELAB": {"L*": 77, "a*": -1, "b*": 2, "C*": 2}, "sunlight_absorbed_by_an_opaque_piece_percent": 45, "daylight_through_a_10_nm_film_percent": 23, "width_of_hyperbolic_range_eV": 0.0, "absorption_of_a_small_sphere_in_water_um2_per_um3": {"400 to 700 nm": 14, "700 to 1350 nm": 6.0}, "mean_interband_ε2_from_800_to_2500_nm": 25}, "ground_state": {"method": "r²SCAN", "program": "dft", "energy_above_hull_meV_per_atom": 0, "magnetic_order": "antiferromagnetic"}, "notes_on_the_results": {"notes": ["The free electrons' plasma energy is 4.61 eV (4.7 across c and 4.4 along c). The mean ε₁ first rises through zero at 1.49 eV, but with an ε₂ of 21 that is too damped to count as a plasmon. The lowest zero that is sharp, or has little loss, is the plasmon at 15.34 eV.", "Up to 8 eV, the mean ε₂ of the transitions between bands has a local peak of 34 at 0.9 eV. It is already over 1 at 0.3 eV, the lowest energy that is looked at, so no onset is given. A clear window, in which it stays under 1 just above the plasmon, is looked for only where the plasmon lies under 5 eV.", "At 633 nm, by axis, ε is 7.2 + 19i across c and −0.77 + 18i along c. Depending on the polarisation, it reflects 48% across c and 53% along c, a contrast of 4 points by the unrounded values.", "The absorption of a small sphere of it in water has no strong, clear peak between 0.5 and 5 eV, but rises to 66 μm² per μm³ by 5 eV. The sphere's plasmon needs ε₁ near −3.5 and a small ε₂.", "From 1.16 eV to 2.89 eV, ε₁ is negative for one polarisation and positive for another, and that is the widest of several such stretches. But to count as hyperbolic it has to be larger in size than ε₂ in both, and no such range is 0.05 eV wide. Within that stretch it comes nearest at 1.60 eV, where ε is 4.7 + 18i across c and −5.2 + 23i along c."]}, "run_times": {"this_property": ["r²SCAN single point with independent-particle optics (10 atoms, 512 k-points, 79 empty bands, spin-polarised): 52 min on 16 vCPUs (AMD EPYC)."]}}